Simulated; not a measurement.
{"formula": "Sc6NiTe2", "space_group": "P-62m", "property": "shifts of the vibrations at Γ with pressure", "method": {"name": "harmonic modes at Γ, from force constants by displacements in r²SCAN, in cells with 2% less and more volume, with the shape and atoms relaxed, in the same magnetic order", "program": "The DFT code, with our own scripts for the modes and their slopes", "known_error": "In our only test on a metal, Sb, the slope was nearly twice the measured one, while in 14 insulators without moments, half of 62 measured slopes, all under 10 cm⁻¹ per GPa, were met within 0.4."}, "notes": ["A Grüneisen parameter is −d ln ν/d ln V, and a slope is that times the frequency over the bulk modulus, both at zero pressure and 0 K.", "In our tests, two codes' Grüneisen parameters differed by up to 0.15 for lines above 170 cm⁻¹, and mostly by up to 0.4 for those from 90 to 150, and none under 90 was compared. For a line near 90 cm⁻¹ that pressure softens fast, they were −5.9 and −4.4.", "In our tests on 20 non-magnetic metals in r²SCAN, 1.5 times the k-points along each axis changed the highest line's Grüneisen parameter by 3% or less in 18, and by 10 and 14% in the other two.", "The k-points can move a metal's low modes far: in our tests a denser mesh raised one by half in one metal, and made a large imaginary one real in another.", "The values leave out spin–orbit coupling."], "caution": "Some of these results are doubtful; see the notes after them.", "structure": {"cell": {"a": 7.75, "c": 3.747}, "sites": [["Sc", "3f", 0.3918, 0, 0], ["Sc", "3g", 0.7632, 0, 0.5], ["Ni", "1a", 0, 0, 0], ["Te", "2d", "1/3", "2/3", 0.5]], "relaxed_in": "r²SCAN", "starting_structure": "a calculated one from the Materials Project"}, "values": {"highest_mode_slope_cm-1_per_GPa": 3.9, "highest_mode_gruneisen_parameter": 1.24, "least_gruneisen_parameter_of_modes_from_50_cm-1": 0.8, "modes": [{"frequency_cm-1": 65, "symmetry": "E′", "allowed_in": "Raman and infrared", "gruneisen_parameter": 5.2, "slope_cm-1_per_GPa": 4.4, "kinetic_energy_and_motion": "Ni 69%, Sc 20%"}, {"frequency_cm-1": 99, "symmetry": "E′", "allowed_in": "Raman and infrared", "gruneisen_parameter": 1.4, "slope_cm-1_per_GPa": 1.8, "kinetic_energy_and_motion": "Te 67%, Sc 18%"}, {"frequency_cm-1": 100, "symmetry": "A1″", "allowed_in": "neither Raman nor infrared", "gruneisen_parameter": 1.7, "slope_cm-1_per_GPa": 2.2, "kinetic_energy_and_motion": "Te 100%"}, {"frequency_cm-1": 113, "symmetry": "A2″", "allowed_in": "infrared", "gruneisen_parameter": 0.8, "slope_cm-1_per_GPa": 1.1, "kinetic_energy_and_motion": "Te 46%, Sc 33%, Ni 21%"}, {"frequency_cm-1": 141, "symmetry": "E′", "allowed_in": "Raman and infrared", "gruneisen_parameter": 2.1, "slope_cm-1_per_GPa": 3.8, "kinetic_energy_and_motion": "Sc 60%, Te 40%; stretches Sc–Te"}, {"frequency_cm-1": 151, "symmetry": "E″", "allowed_in": "Raman", "gruneisen_parameter": 0.8, "slope_cm-1_per_GPa": 1.5, "kinetic_energy_and_motion": "Sc 100%"}, {"frequency_cm-1": 154, "symmetry": "A2′", "allowed_in": "neither Raman nor infrared", "gruneisen_parameter": 2.1, "slope_cm-1_per_GPa": 4.2, "kinetic_energy_and_motion": "Sc 100%; stretches Sc–Te"}, {"frequency_cm-1": 164, "symmetry": "A1′", "allowed_in": "Raman", "gruneisen_parameter": 1.2, "slope_cm-1_per_GPa": 2.6, "kinetic_energy_and_motion": "Sc 100%"}, {"frequency_cm-1": 181, "symmetry": "E′", "allowed_in": "Raman and infrared", "gruneisen_parameter": 1.92, "slope_cm-1_per_GPa": 4.5, "kinetic_energy_and_motion": "Sc 80%, Te 16%; stretches Sc–Te"}, {"frequency_cm-1": 190, "symmetry": "A2″", "allowed_in": "infrared", "gruneisen_parameter": 1.52, "slope_cm-1_per_GPa": 3.8, "kinetic_energy_and_motion": "Ni 68%, Sc 30%"}, {"frequency_cm-1": 191, "symmetry": "E′", "allowed_in": "Raman and infrared", "gruneisen_parameter": 2.22, "slope_cm-1_per_GPa": 5.5, "kinetic_energy_and_motion": "Sc 80%, Te 18%; stretches Sc–Te"}, {"frequency_cm-1": 197, "symmetry": "E″", "allowed_in": "Raman", "gruneisen_parameter": 1.53, "slope_cm-1_per_GPa": 3.9, "kinetic_energy_and_motion": "Sc 100%; stretches Sc–Te"}, {"frequency_cm-1": 207, "symmetry": "A2′", "allowed_in": "neither Raman nor infrared", "gruneisen_parameter": 1.66, "slope_cm-1_per_GPa": 4.4, "kinetic_energy_and_motion": "Sc 100%; stretches Sc–Te"}, {"frequency_cm-1": 208, "symmetry": "A2″", "allowed_in": "infrared", "gruneisen_parameter": 1.61, "slope_cm-1_per_GPa": 4.3, "kinetic_energy_and_motion": "Sc 91%; stretches Sc–Te"}, {"frequency_cm-1": 226, "symmetry": "E′", "allowed_in": "Raman and infrared", "gruneisen_parameter": 1.55, "slope_cm-1_per_GPa": 4.6, "kinetic_energy_and_motion": "Sc 96%"}, {"frequency_cm-1": 242, "symmetry": "A1′", "allowed_in": "Raman", "gruneisen_parameter": 1.24, "slope_cm-1_per_GPa": 3.9, "kinetic_energy_and_motion": "Sc 100%"}], "bulk_modulus_GPa": 77, "percent_change_of_axes_for_1_percent_of_volume": {"a": 0.31, "c": 0.38}}, "ground_state": {"method": "r²SCAN", "program": "dft", "energy_above_hull_meV_per_atom": 0, "magnetic_order": "ferromagnetic", "kind_of_order_is_decided_in_this_method": false}, "notes_on_the_results": {"notes": ["If it's really a metal, free electrons largely hide the infrared lines.", "A separate calculation of its harmonic spectrum, by frozen waves, found no imaginary mode at its own wavevectors.", "The remaining notes are on the crystal's structure and ground state.", "The magnetic order is undecided, since the lowest states are too close to rank with confidence. DFT often gives a metal weak moments that the real one lacks, so this one's may not be real."]}, "run_times": {"this_property": ["r²SCAN relaxation in a fixed cell, 5 runs (9 atoms, 637 k-points, spin-polarised): from 33 s (1 step) to 68 s (4 steps) on 16 vCPUs (AMD EPYC), summing to 3.8 min.", "r²SCAN finite-difference Γ-point phonons with their ground state, 3 runs (9 atoms, 637 k-points, spin-polarised): 9.8 to 10 min each on 16 vCPUs (AMD EPYC), summing to 31 min.", "Together these used 9.2 vCPU-hours."]}}